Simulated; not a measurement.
{"material": "YPtAs", "space_group": "P6_3/mmc (194)", "method": "Plane-wave PAW DFT in our DFT code, on a perfect, fully ordered crystal, which may really be disordered, or stable only at another pressure or temperature. The main method, r²SCAN, relaxed it at 0 K within its space group, and searched its primitive cell for a lower electronic or magnetic state. Its Fermi surface is in r²SCAN, PBEsol, LAK (the meta-GGA of Lebeda, Aschebrock and Kümmel), HSE06 and r²SCAN with spin–orbit coupling, all from that structure and any moments, with no further search. Spin–orbit coupling is left out unless it's named. The interpolated bands were cut into sheets at a row of energies, for a thermal mean at 295 K, and Chambers's formula was summed over the electrons' semiclassical orbits on them, without magnetic breakdown. Except in any section on phonons, the scattering isn't calculated. Every state is assumed to have either the same mean free path λ or the same relaxation time, whose size then cancels from the weak-field Hall coefficient. In PBEsol the sheets are the program's coarser ones, since the run with the usual ones failed. The Hall tensors for assumed scattering in PBEsol, at 295 K, and any bands' parts of them, come instead from further runs, in which our own code summed the weak-field limit of Chambers's formula over the sheets' triangles, with no orbits. Those sheets were cut at the usual accuracy, though in PBEsol without the program's optional refinement.", "definitions": "The Hall tensor R is that of E = (R B) × J, and is negative for electrons. Its mean is a third of its trace. The Hall density is 1/|eR|, from that mean, and counts the carriers only for a single round pocket. ρλ is the resistivity times an equal path, and its mean is that of the mean conductivity. The Hall mobility is the size of the mean R over the mean resistivity, so in an anisotropic metal it mixes directions. It's left out where the anisotropy is extreme, or puts it above the mobility for every choice of axes. The ballistic conductance is per area of the named plane. x lies along a, y in the plane of a and b, and z at right angles to both.", "tests": "Our tests, as shares of a Hall tensor's largest component (or of 0.5e-10 m³/C, if that is more), for assumed scattering: in the main method, finer meshes and sheets moved about 4,000 metals' tensors at 0 K by a median 0.3%, about one in 100 by over 10%, and the worst by 56%. Our own sum over the triangles stands in for the orbits where the usual sheets failed, where ρλ differs over tenfold between directions, or where the tensors at 0 and 295 K lie very far apart. In PBEsol, VASP with BoltzTraP2 repeated 131 cells of up to 8 atoms within a median 2.5% for equal paths and 5% for equal times, though a tenth were over about 20% off, and the worst 73%. The finer settings moved the mean transverse magnetoresistance at 100 T nm by a median 0.3% of itself and up to 20%, where it's over 0.001%. HSE06's k-mesh is twice as coarse as the others', and neither it nor the phonons' meshes were tested.", "lab_check": "Our Hall coefficients missed their lab check, which was fixed beforehand for equal paths. In 15 nonmagnetic compounds at room temperature, two of them silicides and none an aluminide, the main method's differed from the measured ones by a median 59%, with one sign wrong, and 5 of 14 elements' signs were wrong too. For equal times the compounds' differed by 57%, with no sign wrong. With the phonons' own scattering they differed by 39%, with no sign wrong, in the 14 that gave a value. Most of the measurements are of films or were read off figures, and three doubtful ones were left out. Other studies of three of our worst misses, which we looked for only afterwards, differ from those used by up to tenfold and lie nearer to ours, so these figures may overstate our errors up to twofold.", "doubts": ["Some of these results are doubtful; see the notes after them."], "with_the_phonons'_scattering": "Its phonons weren't calculated, so its stability is unchecked too.", "Hall_coefficient_at_295_K_for_assumed_scattering_1e-10_m3_C": {"r²SCAN": {"equal_mean_free_paths": {"field along a": -7.82, "field along c": 23.7, "mean": 2.69}, "equal_relaxation_times": {"field along a": -3.18, "field along c": 28.7, "mean": 7.44}}, "PBEsol": {"equal_mean_free_paths": {"field along a": -5.89, "field along c": 21.2, "mean": 3.12}, "equal_relaxation_times": {"field along a": -3.45, "field along c": 23.1, "mean": 5.38}}, "LAK": {"equal_mean_free_paths": {"field along a": -10.3, "field along c": 23.3, "mean": 0.879}, "equal_relaxation_times": {"field along a": -2.98, "field along c": 31.5, "mean": 8.51}}, "HSE06": {"equal_mean_free_paths": {"field along a": -10.9, "field along c": 25.6, "mean": 1.29}, "equal_relaxation_times": {"field along a": -3.14, "field along c": 33.5, "mean": 9.08}}, "r²SCAN with spin–orbit coupling": {"equal_mean_free_paths": {"field along a": -8.88, "field along c": 22.6, "mean": 1.6}, "equal_relaxation_times": {"field along a": -5.08, "field along c": 21.6, "mean": 3.82}}}, "its_mean_for_equal_paths": {"sign": "All 5 methods with a value have it positive, though they share that assumption.", "range_across_methods_1e-10_m3_C": 2.24, "as_percent_of_their_mean_size": 120.0}, "from_that_mean": {"r²SCAN": {"sign": "as of holes", "Hall_density_1e22_per_cm3": 2.32, "Hall_density_per_atom": 0.469, "Hall_mobility_for_each_nm_of_path_cm2_V_s": 0.867}, "PBEsol": {"sign": "as of holes", "Hall_density_1e22_per_cm3": 2.0, "Hall_density_per_atom": 0.403, "Hall_mobility_for_each_nm_of_path_cm2_V_s": 1.06}}, "by_band_in_r²SCAN_for_equal_paths": {"about": "The bands near the Fermi level, upwards in energy, but for those with next to no part. Two that a screw axis sticks together on a face of the zone count as one.", "bands": [{"percent_of_the_conductivity": 1.2, "part_of_the_mean_Hall_coefficient_1e-10_m3_C": 1.07}, {"percent_of_the_conductivity": 11.4, "part_of_the_mean_Hall_coefficient_1e-10_m3_C": 3.87}, {"percent_of_the_conductivity": 26.9, "part_of_the_mean_Hall_coefficient_1e-10_m3_C": 4.48}, {"percent_of_the_conductivity": 60.5, "part_of_the_mean_Hall_coefficient_1e-10_m3_C": -6.73}]}, "magnetoresistance": {"about": "The rise of the resistivity in a field, in % and to no finer than 0.001, for equal paths. It depends only on the field times the path. A mean is over fields and currents along x, y and z. These values have no lab check.", "transverse_mean": {"r²SCAN": {"100 T nm": 0.71, "1000 T nm": 24.0}, "PBEsol": {"100 T nm": 1.0, "1000 T nm": 24.0}, "LAK": {"100 T nm": 0.77, "1000 T nm": 25.0}, "HSE06": {"100 T nm": 0.58, "1000 T nm": 23.0}, "r²SCAN with spin–orbit coupling": {"100 T nm": 0.73, "1000 T nm": 23.0}}, "longitudinal_mean": {"r²SCAN": {"100 T nm": 0.22, "1000 T nm": 6.0}, "PBEsol": {"100 T nm": 0.5, "1000 T nm": 7.1}, "LAK": {"100 T nm": 0.24, "1000 T nm": 6.3}, "HSE06": {"100 T nm": 0.2, "1000 T nm": 5.5}, "r²SCAN with spin–orbit coupling": {"100 T nm": 0.22, "1000 T nm": 5.8}}, "in_r²SCAN_at_100_T_nm": {"field along x": {"current along x": 0.33, "current along y": 0.87, "current along z": 0.88}, "field along y": {"current along x": 0.87, "current along y": 0.33, "current along z": 0.88}, "field along z": {"current along x": 0.38, "current along y": 0.38, "current along z": 0.003}}}, "Fermi_surface": {"r²SCAN": {"rho_lambda_1e-16_ohm_m2": {"along a": 41.9, "along c": 20.4, "mean": 31.0}, "mean_speed_1e5_m_s": 5.81, "ballistic_conductance_1e15_S_m2": {"(0001)": 0.292, "(10-10)": 0.193, "(11-20)": 0.188, "(10-11)": 0.205}}, "PBEsol": {"rho_lambda_1e-16_ohm_m2": {"along a": 41.4, "along c": 18.6, "mean": 29.4}, "mean_speed_1e5_m_s": 5.58, "ballistic_conductance_1e15_S_m2": {"(0001)": 0.317, "(10-10)": 0.197, "(11-20)": 0.191, "(10-11)": 0.212}}, "LAK": {"rho_lambda_1e-16_ohm_m2": {"along a": 44.1, "along c": 22.2, "mean": 33.2}, "mean_speed_1e5_m_s": 5.76, "ballistic_conductance_1e15_S_m2": {"(0001)": 0.271, "(10-10)": 0.183, "(11-20)": 0.178, "(10-11)": 0.193}}, "HSE06": {"rho_lambda_1e-16_ohm_m2": {"along a": 43.8, "along c": 21.7, "mean": 32.7}, "mean_speed_1e5_m_s": 6.7, "ballistic_conductance_1e15_S_m2": {"(0001)": 0.276, "(10-10)": 0.183, "(11-20)": 0.179, "(10-11)": 0.194}}, "r²SCAN with spin–orbit coupling": {"rho_lambda_1e-16_ohm_m2": {"along a": 41.3, "along c": 20.8, "mean": 31.1}, "mean_speed_1e5_m_s": 5.5, "ballistic_conductance_1e15_S_m2": {"(0001)": 0.284, "(10-10)": 0.195, "(11-20)": 0.188, "(10-11)": 0.206}}}, "at_0_K": {"Hall_coefficient_1e-10_m3_C": {"r²SCAN": {"equal_mean_free_paths": {"field along a": -7.59, "field along c": 24.1, "mean": 2.98}, "equal_relaxation_times": {"field along a": -3.19, "field along c": 29.0, "mean": 7.53}}}, "largest_change_of_a_component_with_finer_meshes_and_sheets_in_r²SCAN": {"equal_mean_free_paths": {"1e-10_m3_C": 0.009, "percent_of_the_largest_component": 0.0}, "equal_relaxation_times": {"1e-10_m3_C": 0.003, "percent_of_the_largest_component": 0.0}}}, "copper_calculated_likewise": {"Hall_coefficient_at_295_K_1e-10_m3_C": {"with_the_phonons'_scattering": {"r²SCAN": -0.399, "PBEsol": -0.389, "RPBE": -0.477}, "equal_mean_free_paths": {"r²SCAN": -0.357, "PBEsol": -0.358, "LAK": -0.35, "HSE06": -0.375}, "equal_relaxation_times": {"r²SCAN": -0.452, "PBEsol": -0.453, "LAK": -0.444, "HSE06": -0.472}}, "transverse_magnetoresistance_at_100_T_nm_percent": {"r²SCAN": 0.027, "PBEsol": 0.027, "LAK": 0.027, "HSE06": 0.028}}, "structure_in_r²SCAN": {"conventional_cell": {"lengths_A": [4.2661, 4.2661, 15.3735], "angles_deg": [90.0, 90.0, 120.0]}, "primitive_vectors_A": [[4.2661, 0.0, 0.0], [-2.1331, 3.6946, 0.0], [0.0, 0.0, 15.3735]], "fractional_sites": [["Y", 0.0, 0.0, 0.0], ["Y", 0.0, 0.0, 0.5], ["Y", 0.0, 0.0, 0.25], ["Y", 0.0, 0.0, 0.75], ["Pt", 0.3333, 0.6667, 0.1344], ["Pt", 0.6667, 0.3333, 0.6344], ["Pt", 0.6667, 0.3333, 0.8656], ["Pt", 0.3333, 0.6667, 0.3656], ["As", 0.3333, 0.6667, 0.6173], ["As", 0.6667, 0.3333, 0.1173], ["As", 0.6667, 0.3333, 0.3827], ["As", 0.3333, 0.6667, 0.8827]]}, "notes_on_the_results": {"doubts": ["In r²SCAN its bands' parts of the mean Hall coefficient for equal paths nearly cancel, so unequal scattering could change even its sign.", "In r²SCAN its ρλ differs 2.1-fold between directions, so a polycrystal's Hall coefficient can lie far from this mean."]}, "run_times": ["r²SCAN relaxation of the crystal, with a search for lower electronic states, in our DFT code (12 atoms): 358 s on 32 vCPUs (Intel Xeon).", "r²SCAN Fermi sheets at 295 K, with their orbits in a magnetic field, in our DFT code (12 atoms): 368 s on 16 vCPUs (Intel Xeon).", "r²SCAN Fermi sheets at 0 K, with their orbits in a magnetic field, in our DFT code, 2 runs (12 atoms): 36 to 38 s each on 16 vCPUs (AMD EPYC, Intel Xeon).", "PBEsol Fermi sheets at 295 K, with their orbits in a magnetic field, in our DFT code, in which at least one calculation stopped for want of memory: 53 s on 16 vCPUs (Intel Xeon).", "PBEsol Fermi sheets at 295 K, with their orbits in a magnetic field, in our DFT code (12 atoms): 83 s on 16 vCPUs (Intel Xeon).", "LAK Fermi sheets at 295 K, with their orbits in a magnetic field, in our DFT code (12 atoms): 68 s on 16 vCPUs (AMD EPYC).", "HSE06 Fermi sheets at 295 K, with their orbits in a magnetic field, in our DFT code (12 atoms): 343 s on 16 vCPUs (Intel Xeon).", "r²SCAN with spin–orbit coupling Fermi sheets at 295 K, with their orbits in a magnetic field, in our DFT code (12 atoms): 83 s on 16 vCPUs (AMD EPYC).", "PBEsol Fermi sheets at 295 K, for the sum over their triangles, in our DFT code (12 atoms): 52 s on 16 vCPUs (AMD EPYC)."]}